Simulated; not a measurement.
{"material": "Al₃Sc(111) on V-ended V₃Si(001) (A15 structure)", "family": "metal films on silicides and a germanide", "design": {"metal": "Al3Sc(111)", "substrate": "V3Si(001):V"}, "interface": "Al₃Sc(111) on V-ended V₃Si(001) (A15 structure)", "metal_structure": "L1₂", "model": "A clean film on a clean face, at 0 K. It is strained to a common cell with at least six of its atoms to a layer, and never to a smaller one or a multiple of that, even where the two lattices match, so it usually meets the face at many different sites. The work of adhesion is the work to part them, or twice the metal's surface energy if that is less. The contact angle follows from it by the Young–Dupré equation.", "method": "r²SCAN+rVV10 with PAW at 450 eV, in the DFT code. The learned potential PET-MAD searched for the face's reconstruction and the film's placing, and DFT relaxed the lowest that it found, with the ceramic's lower half held and the film's outer layers rigid. There is no dipole correction. Each material's crystal and surface energy, and an insulator's band edges, were calculated once beforehand, and aren't among this design's timed runs.", "check_against_measurements": {"summary": "No measurement of wetting was found for these crystals, so the values are unchecked. On insulating oxides and halides, the same method's changes were 0.73 J/m² off, against 0.84 for predicting none.", "properties": {}}, "warnings": ["This face's ending names its highest atoms, or an ionic crystal's highest cation, which needn't make up its whole outer plane.", "The film is perfectly ordered, and none of its elements is let gather at a face. Its contact angle is only formal."], "caution": "Some of these results are doubtful; see the notes after them.", "work_of_adhesion_J_per_m2": 3.0, "work_to_part_J_per_m2": 3.22, "work_to_part_before_sides_relax_J_per_m2": 4.18, "work_to_part_by_PET_MAD_J_per_m2": 2.9, "given_back_as_sides_relax_J_per_m2": {"film": 0.73, "ceramic": 0.24}, "contact_angle_degrees": 0, "metal_surface_energy_J_per_m2": 1.5, "ceramic_surface_energy_mean_of_both_faces_J_per_m2": 2.97, "first_layer_above_highest_ceramic_atom_angstrom": 1.63, "first_layer_to_nearest_ceramic_atom": {"Al–V": {"least_angstrom": 2.37, "mean_angstrom": 2.57, "film_atoms": 15, "film_atoms_near_the_least": 13, "near_means_within_angstrom": 0.35}, "Al–Si": {"least_angstrom": 2.55, "mean_angstrom": 3.66, "film_atoms": 15, "film_atoms_near_the_least": 4, "near_means_within_angstrom": 0.35}, "Sc–V": {"least_angstrom": 2.96, "mean_angstrom": 3.07, "film_atoms": 5, "film_atoms_near_the_least": 5, "near_means_within_angstrom": 0.35}, "Sc–Si": {"least_angstrom": 2.89, "mean_angstrom": 3.19, "film_atoms": 5, "film_atoms_near_the_least": 2, "near_means_within_angstrom": 0.35}}, "in_the_top_angstrom_of_a_cell_of_the_bare_face": "1 V", "area_angstrom2": 130.8, "film_principal_strains": [-0.029, -0.0656], "angle_as_laid_between_film_shortest_in_plane_bond_and_face_shortest_repeat_degrees": 0.0, "k_mesh": [3, 2, 1], "crystals": ["V₃Si is indexed in Pm-3n, with a = 4.668 Å, as DFT relaxed it. It started from the Crystallography Open Database's entry 2300555, which PET-MAD relaxed first.", "Al₃Sc is indexed in Pm-3m, with a = 4.079 Å, as DFT relaxed it. It started from the Materials Project's entry mp-2121, which PET-MAD relaxed first."], "structure_relaxed_by_PET_MAD": {"cell_angstrom": [[-9.337, 0.0, 0.0], [-4.668, -14.005, 0.0], [0.0, 0.0, 28.279]], "elements": ["V", "V", "V", "V", "V", "V", "V", "V", "V", "V", "V", "V", "Si", "Si", "Si", "Si", "Si", "Si", "V", "V", "V", "V", "V", "V", "V", "V", "V", "V", "V", "V", "V", "V", "V", "V", "V", "V", "Si", "Si", "Si", "Si", "Si", "Si", "V", "V", "V", "V", "V", "V", "V", "V", "V", "V", "V", "V", "V", "V", "V", "V", "V", "V", "Si", "Si", "Si", "Si", "Si", "Si", "V", "V", "V", "V", "V", "V", "V", "V", "V", "V", "V", "V", "V", "V", "V", "V", "V", "V", "Si", "Si", "Si", "Si", "Si", "Si", "V", "V", "V", "V", "V", "V", "Al", "Al", "Al", "Al", "Al", "Al", "Al", "Al", "Al", "Al", "Al", "Al", "Al", "Al", "Al", "Sc", "Sc", "Sc", "Sc", "Sc", "Al", "Al", "Al", "Al", "Al", "Al", "Al", "Al", "Al", "Al", "Al", "Al", "Al", "Al", "Al", "Sc", "Sc", "Sc", "Sc", "Sc", "Al", "Al", "Al", "Al", "Al", "Al", "Al", "Al", "Al", "Al", "Al", "Al", "Al", "Al", "Al", "Sc", "Sc", "Sc", "Sc", "Sc", "Al", "Al", "Al", "Al", "Al", "Al", "Al", "Al", "Al", "Al", "Al", "Al", "Al", "Al", "Al", "Sc", "Sc", "Sc", "Sc", "Sc"], "positions_angstrom": [[-7.003, -5.822, 5.627], [-7.003, -1.153, 5.627], [-2.335, -5.822, 5.627], [-2.335, -1.153, 5.627], [-7.003, -10.49, 5.627], [-11.672, -10.49, 5.627], [-7.004, -8.185, 5.628], [-7.004, -3.516, 5.628], [-11.672, -8.185, 5.628], [-2.335, -3.516, 5.628], [-7.004, -12.853, 5.628], [-11.672, -12.853, 5.628], [-9.338, -9.337, 5.5], [-9.338, -4.668, 5.5], [-4.669, -9.337, 5.5], [-4.669, -4.668, 5.5], [-4.669, 0.0, 5.5], [-0.001, 0.0, 5.5], [-9.338, -7.003, 6.493], [-9.338, -2.334, 6.493], [-4.67, -7.003, 6.493], [-4.67, -2.334, 6.493], [-9.338, -11.671, 6.493], [-4.67, -11.671, 6.493], [-8.166, -9.337, 7.821], [-8.166, -4.669, 7.821], [-3.498, -9.337, 7.821], [-3.498, -4.669, 7.821], [-3.498, -0.0, 7.821], [-8.166, -0.0, 7.821], [-5.84, -9.337, 7.821], [-5.84, -4.669, 7.821], [-10.508, -9.337, 7.821], [-10.508, -4.669, 7.821], [-1.171, -0.0, 7.821], [-5.84, -0.0, 7.821], [-7.003, -7.003, 7.857], [-7.003, -2.334, 7.857], [-2.335, -7.003, 7.857], [-2.335, -2.334, 7.857], [-7.003, -11.671, 7.857], [-11.672, -11.671, 7.857], [-9.337, -7.003, 8.978], [-9.337, -2.334, 8.978], [-4.668, -7.003, 8.978], [-4.668, -2.334, 8.978], [-9.337, -11.671, 8.978], [-4.668, -11.671, 8.978], [-7.005, -5.818, 10.139], [-6.999, -1.18, 10.19], [-2.326, -5.821, 10.155], [-2.331, -1.181, 10.184], [-7.004, -10.494, 10.111], [-11.678, -10.507, 10.144], [-7.004, -8.183, 10.11], [-7.0, -3.487, 10.184], [-11.678, -8.168, 10.143], [-2.331, -3.488, 10.189], [-7.004, -12.856, 10.14], [-11.663, -12.853, 10.155], [-9.336, -9.338, 10.091], [-9.331, -4.65, 10.184], [-4.67, -9.338, 10.127], [-4.671, -4.651, 10.185], [-4.663, -0.02, 10.184], [-0.001, -0.017, 10.183], [-9.345, -6.993, 11.331], [-9.323, -2.332, 11.434], [-4.658, -7.012, 11.325], [-4.656, -2.335, 11.436], [-9.344, -11.681, 11.333], [-4.658, -11.66, 11.333], [-8.238, -9.336, 12.397], [-8.18, -4.719, 12.564], [-3.472, -9.338, 13.091], [-3.521, -4.689, 12.536], [-3.512, 0.05, 12.566], [-8.191, 0.021, 12.54], [-5.776, -9.34, 12.402], [-5.81, -4.723, 12.566], [-10.546, -9.339, 12.288], [-10.452, -4.699, 12.547], [-5.808, -13.955, 12.558], [-10.453, -13.973, 12.543], [-7.022, -7.063, 12.38], [-6.986, -2.363, 12.552], [-2.322, -6.999, 12.465], [-2.317, -2.304, 12.551], [-7.018, -11.611, 12.382], [-11.663, -11.674, 12.466], [-9.288, -7.154, 13.578], [-9.317, -2.32, 13.691], [-4.69, -7.044, 13.457], [-4.647, -2.337, 13.692], [-9.29, -11.51, 13.578], [-4.696, -11.643, 13.484], [-13.863, -16.16, 16.057], [-18.672, -13.785, 15.028], [-13.893, -10.484, 15.633], [-23.063, -21.39, 16.025], [-18.62, -18.961, 15.053], [-13.945, -13.712, 15.06], [-18.382, -11.275, 16.029], [-18.698, -21.942, 15.722], [-14.003, -18.877, 15.035], [-18.526, -16.506, 16.06], [-20.975, -15.012, 14.813], [-16.288, -12.342, 14.813], [-10.328, -9.334, 14.84], [-20.957, -20.318, 14.813], [-16.311, -17.655, 14.812], [-16.299, -15.031, 15.604], [-11.63, -12.055, 15.33], [-16.469, -9.326, 15.275], [-16.302, -20.612, 15.324], [-20.966, -17.623, 15.608], [-17.15, -16.246, 18.168], [-12.556, -13.57, 17.772], [-17.116, -10.653, 18.129], [-17.196, -21.9, 17.975], [-21.916, -19.181, 17.84], [-17.237, -13.443, 17.839], [-12.521, -10.718, 17.968], [-21.788, -21.963, 18.127], [-17.23, -19.046, 17.75], [-12.484, -16.37, 18.163], [-14.887, -14.882, 18.101], [-19.623, -12.142, 18.103], [-14.838, -9.303, 17.922], [-14.959, -20.48, 18.092], [-19.564, -17.732, 18.114], [-19.542, -14.901, 18.015], [-14.867, -12.128, 17.867], [-10.164, -9.309, 17.942], [-19.546, -20.472, 17.988], [-14.878, -17.72, 18.029], [-15.621, -13.506, 20.423], [-10.953, -10.705, 20.423], [-20.29, -21.909, 20.423], [-15.621, -19.108, 20.423], [-20.29, -16.307, 20.423], [-15.621, -16.307, 20.423], [-20.29, -13.506, 20.423], [-15.621, -10.705, 20.423], [-15.621, -21.909, 20.423], [-20.29, -19.108, 20.423], [-17.955, -14.907, 20.423], [-13.287, -12.106, 20.423], [-17.955, -9.305, 20.423], [-17.955, -20.509, 20.423], [-13.287, -17.708, 20.423], [-13.287, -14.907, 20.423], [-17.955, -12.106, 20.423], [-13.287, -9.305, 20.423], [-22.624, -20.509, 20.423], [-17.955, -17.708, 20.423], [-14.065, -16.307, 22.779], [-18.733, -13.506, 22.779], [-14.065, -10.705, 22.779], [-23.402, -21.909, 22.779], [-18.733, -19.108, 22.779], [-14.065, -13.506, 22.779], [-18.733, -10.705, 22.779], [-18.733, -21.909, 22.779], [-14.065, -19.108, 22.779], [-18.733, -16.307, 22.779], [-21.068, -14.907, 22.779], [-16.399, -12.106, 22.779], [-11.731, -9.305, 22.779], [-21.068, -20.509, 22.779], [-16.399, -17.708, 22.779], [-16.399, -14.907, 22.779], [-11.731, -12.106, 22.779], [-16.399, -9.305, 22.779], [-16.399, -20.509, 22.779], [-21.068, -17.708, 22.779]]}, "structure_relaxed_by_DFT": {"cell_angstrom": [[-9.337, 0.0, 0.0], [-4.668, -14.005, 0.0], [0.0, 0.0, 28.279]], "elements": ["V", "V", "V", "V", "V", "V", "V", "V", "V", "V", "V", "V", "Si", "Si", "Si", "Si", "Si", "Si", "V", "V", "V", "V", "V", "V", "V", "V", "V", "V", "V", "V", "V", "V", "V", "V", "V", "V", "Si", "Si", "Si", "Si", "Si", "Si", "V", "V", "V", "V", "V", "V", "V", "V", "V", "V", "V", "V", "V", "V", "V", "V", "V", "V", "Si", "Si", "Si", "Si", "Si", "Si", "V", "V", "V", "V", "V", "V", "V", "V", "V", "V", "V", "V", "V", "V", "V", "V", "V", "V", "Si", "Si", "Si", "Si", "Si", "Si", "V", "V", "V", "V", "V", "V", "Al", "Al", "Al", "Al", "Al", "Al", "Al", "Al", "Al", "Al", "Al", "Al", "Al", "Al", "Al", "Sc", "Sc", "Sc", "Sc", "Sc", "Al", "Al", "Al", "Al", "Al", "Al", "Al", "Al", "Al", "Al", "Al", "Al", "Al", "Al", "Al", "Sc", "Sc", "Sc", "Sc", "Sc", "Al", "Al", "Al", "Al", "Al", "Al", "Al", "Al", "Al", "Al", "Al", "Al", "Al", "Al", "Al", "Sc", "Sc", "Sc", "Sc", "Sc", "Al", "Al", "Al", "Al", "Al", "Al", "Al", "Al", "Al", "Al", "Al", "Al", "Al", "Al", "Al", "Sc", "Sc", "Sc", "Sc", "Sc"], "positions_angstrom": [[-7.003, -5.822, 5.627], [-7.003, -1.153, 5.627], [-2.335, -5.822, 5.627], [-2.335, -1.153, 5.627], [-7.003, -10.49, 5.627], [-11.672, -10.49, 5.627], [-7.004, -8.185, 5.628], [-7.004, -3.516, 5.628], [-11.672, -8.185, 5.628], [-2.335, -3.516, 5.628], [-7.004, -12.853, 5.628], [-11.672, -12.853, 5.628], [-9.338, -9.337, 5.5], [-9.338, -4.668, 5.5], [-4.669, -9.337, 5.5], [-4.669, -4.668, 5.5], [-4.669, 0.0, 5.5], [-0.001, 0.0, 5.5], [-9.338, -7.003, 6.493], [-9.338, -2.334, 6.493], [-4.67, -7.003, 6.493], [-4.67, -2.334, 6.493], [-9.338, -11.671, 6.493], [-4.67, -11.671, 6.493], [-8.166, -9.337, 7.821], [-8.166, -4.669, 7.821], [-3.498, -9.337, 7.821], [-3.498, -4.669, 7.821], [-3.498, -0.0, 7.821], [-8.166, -0.0, 7.821], [-5.84, -9.337, 7.821], [-5.84, -4.669, 7.821], [-10.508, -9.337, 7.821], [-10.508, -4.669, 7.821], [-1.171, -0.0, 7.821], [-5.84, -0.0, 7.821], [-7.003, -7.003, 7.857], [-7.003, -2.334, 7.857], [-2.335, -7.003, 7.857], [-2.335, -2.334, 7.857], [-7.003, -11.671, 7.857], [-11.672, -11.671, 7.857], [-9.337, -7.003, 8.978], [-9.337, -2.334, 8.978], [-4.668, -7.003, 8.978], [-4.668, -2.334, 8.978], [-9.337, -11.671, 8.978], [-4.668, -11.671, 8.978], [-6.998, -5.829, 10.127], [-6.997, -1.18, 10.175], [-2.328, -5.825, 10.141], [-2.329, -1.19, 10.16], [-7.006, -10.507, 10.101], [-11.676, -10.512, 10.125], [-7.007, -8.171, 10.097], [-6.998, -3.478, 10.16], [-11.674, -8.164, 10.12], [-2.329, -3.487, 10.175], [-6.994, -12.843, 10.13], [-11.664, -12.846, 10.146], [-9.325, -9.337, 10.072], [-9.325, -4.651, 10.17], [-4.68, -9.34, 10.085], [-4.673, -4.648, 10.172], [-4.655, -0.017, 10.17], [-0.003, -0.017, 10.173], [-9.349, -6.998, 11.304], [-9.322, -2.335, 11.411], [-4.672, -7.009, 11.297], [-4.654, -2.331, 11.413], [-9.347, -11.676, 11.308], [-4.67, -11.662, 11.317], [-8.267, -9.338, 12.415], [-8.182, -4.72, 12.58], [-3.477, -9.33, 13.159], [-3.528, -4.713, 12.541], [-3.513, 0.054, 12.587], [-8.197, 0.046, 12.546], [-5.79, -9.341, 12.346], [-5.816, -4.731, 12.558], [-10.564, -9.338, 12.242], [-10.448, -4.712, 12.528], [-5.813, -13.948, 12.549], [-10.447, -13.962, 12.523], [-7.023, -7.072, 12.36], [-6.99, -2.367, 12.529], [-2.342, -7.004, 12.445], [-2.322, -2.301, 12.53], [-7.018, -11.604, 12.369], [-11.684, -11.666, 12.457], [-9.3, -7.12, 13.551], [-9.322, -2.312, 13.694], [-4.714, -7.047, 13.467], [-4.654, -2.364, 13.696], [-9.304, -11.559, 13.552], [-4.721, -11.64, 13.517], [-13.837, -16.149, 16.048], [-18.673, -13.806, 15.034], [-13.791, -10.429, 15.622], [-23.056, -21.429, 15.984], [-18.606, -18.971, 15.043], [-13.928, -13.724, 15.048], [-18.376, -11.25, 15.991], [-18.671, -21.914, 15.721], [-14.003, -18.871, 15.038], [-18.497, -16.533, 16.053], [-20.971, -15.008, 14.787], [-16.294, -12.346, 14.808], [-10.304, -9.344, 14.765], [-20.958, -20.329, 14.81], [-16.31, -17.673, 14.788], [-16.284, -15.053, 15.546], [-11.615, -12.078, 15.331], [-16.421, -9.337, 15.196], [-16.286, -20.609, 15.312], [-20.951, -17.616, 15.556], [-17.141, -16.241, 18.157], [-12.547, -13.572, 17.781], [-17.113, -10.659, 18.11], [-17.189, -21.896, 17.982], [-21.91, -19.164, 17.812], [-17.227, -13.463, 17.811], [-12.512, -10.73, 17.987], [-21.789, -21.96, 18.111], [-17.222, -19.047, 17.754], [-12.479, -16.374, 18.156], [-14.882, -14.89, 18.081], [-19.602, -12.141, 18.082], [-14.827, -9.299, 17.898], [-14.941, -20.487, 18.067], [-19.562, -17.722, 18.097], [-19.537, -14.899, 17.952], [-14.858, -12.136, 17.718], [-10.157, -9.313, 17.888], [-19.54, -20.456, 17.914], [-14.875, -17.727, 17.972], [-15.612, -13.508, 20.398], [-10.943, -10.707, 20.398], [-20.28, -21.911, 20.398], [-15.612, -19.11, 20.398], [-20.28, -16.309, 20.398], [-15.612, -16.309, 20.398], [-20.28, -13.508, 20.398], [-15.612, -10.707, 20.398], [-15.612, -21.911, 20.398], [-20.28, -19.11, 20.398], [-17.946, -14.908, 20.398], [-13.278, -12.107, 20.398], [-17.946, -9.306, 20.398], [-17.946, -20.51, 20.398], [-13.278, -17.709, 20.398], [-13.278, -14.908, 20.398], [-17.946, -12.107, 20.398], [-13.278, -9.306, 20.398], [-22.614, -20.51, 20.398], [-17.946, -17.709, 20.398], [-14.056, -16.309, 22.753], [-18.724, -13.508, 22.753], [-14.056, -10.707, 22.753], [-23.392, -21.911, 22.753], [-18.724, -19.11, 22.753], [-14.056, -13.508, 22.753], [-18.724, -10.707, 22.753], [-18.724, -21.911, 22.753], [-14.056, -19.11, 22.753], [-18.724, -16.309, 22.753], [-21.058, -14.908, 22.753], [-16.39, -12.107, 22.753], [-11.721, -9.306, 22.753], [-21.058, -20.51, 22.753], [-16.39, -17.709, 22.753], [-16.39, -14.908, 22.753], [-11.721, -12.107, 22.753], [-16.39, -9.306, 22.753], [-16.39, -20.51, 22.753], [-21.058, -17.709, 22.753]]}, "work_of_adhesion_is_capped": "The calculated work to part is larger than the metal's own work of cohesion, so the work of adhesion is the latter. The work to part is the interface's, and a margin of under about 0.1 J/m² doesn't settle which would break first.", "notes_on_the_results": {"known_limit": "The work to part is the strained film's, while the metal's surface energy is the unstrained one. The contact angle, the cap on the work of adhesion and any interface energy therefore mix the two, and may be biased where the strain changes the film's area by over 5%, as it does in this cell. The size of that bias wasn't calculated. "}, "run_times": ["search of a film's placings with PET-MAD (176 atoms): 213 s on 16 vCPUs (AMD EPYC).", "r²SCAN+rVV10 relaxation of a slab, 6 runs (80 to 176 atoms): 66 to 797 s each on 16 vCPUs (AMD EPYC, Intel Xeon)."]}